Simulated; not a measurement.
{"formula": "YAg6Ga2", "space_group": "P4/mmm", "property": "optical response and colour of a metal", "method": {"name": "r²SCAN", "program": "dft", "known_error": "In our tests on 21 metals, its reflectance near 633 nm missed the measured one by 4 percentage points in the median, but by 19 to 28 in copper, TiN and AuAl₂, and in an earlier test by 38 in VN."}, "notes": ["The spectrum is that of independent particles, without local fields or spin–orbit coupling. The free electrons' damping isn't calculated, but taken as 0.1 eV. The transitions between bands are smeared by 0.1 eV, and their lifetimes, which would smooth peaks and dips, are left out.", "A reflectance is a flat surface's at normal incidence, and the colour is that of its mirror reflection in daylight. They and ε are means over polarisations. The film is free-standing and has that mean ε, and the sunlight is AM1.5G. The sphere is far smaller than the wavelength, and a value for a range is a mean over photon energy.", "r²SCAN puts the filled d bands of Ag too high, so any transitions from them begin too low, in a true metal by some tenths of an eV.", "The lowest plasmon is taken as the first energy at which ε₁ rises through zero with an ε₂ under 2, or under 5 if that zero is sharp. The strongest peak of energy loss can lie far higher. Over 8 eV ε₁ often grazes zero, so the plasmon can be many eV wide, and another zero could have counted. Its energy hasn't been tested against measurement."], "values": {"unscreened_plasma_energy_of_free_electrons_eV": 5.61, "least_unscreened_plasma_energy_over_polarisations_eV": 5.54, "polarisation_of_plasmon_and_onset": "none, as they are those of the mean ε", "lowest_plasmon_eV": 10.51, "interband_onset_eV": null, "reflectance_percent": {"450 nm": 53, "550 nm": 71, "633 nm": 74, "650 nm": 75}, "permittivity_at_633_nm": {"ε1": -14, "ε2": 11}, "interband_ε2": {"0.5 eV": 105, "0.75 eV": 65, "1 eV": 41, "1.25 eV": 23, "1.5 eV": 19, "2 eV": 10, "3 eV": 7.5, "5 eV": 5.5}, "plasmonic_quality_−ε1/ε2_at_633_nm": 1.3, "colour_CIELAB": {"L*": 87, "a*": -1, "b*": 14, "C*": 14}, "sunlight_absorbed_by_an_opaque_piece_percent": 26, "daylight_through_a_10_nm_film_percent": 39, "width_of_hyperbolic_range_eV": 0.0, "absorption_of_a_small_sphere_in_water_um2_per_um3": {"400 to 700 nm": 28, "700 to 1350 nm": 3.2}, "mean_interband_ε2_from_800_to_2500_nm": 46}, "structure": {"cell": {"a": 4.186, "c": 9.532}, "sites": [["Y", "1a", 0, 0, 0], ["Ag", "1b", 0, 0, 0.5], ["Ag", "1d", 0.5, 0.5, 0.5], ["Ag", "4i", 0, 0.5, 0.2888], ["Ga", "2h", 0.5, 0.5, 0.1252]], "relaxed_in": "r²SCAN", "starting_structure": "a calculated one from the Alexandria database"}, "ground_state": {"method": "r²SCAN", "program": "dft", "energy_above_hull_meV_per_atom": 53, "magnetic_order": "none"}, "notes_on_the_results": {"notes": ["The free electrons' plasma energy is 5.61 eV (5.5 across c and 5.7 along c). The mean ε₁ first rises through zero at 8.39 eV, but with an ε₂ of 2.0 that is too damped to count as a plasmon. With such a loss a zero counts only if its width is under a fifth of its energy, and this one's width is 5.07 eV. The lowest zero that is sharp, or has little loss, is the plasmon at 10.51 eV. By axis, the lowest plasmons are: 7.88 eV across c and none under 8 eV (a zero at 3.54 eV is too damped) along c.", "Up to 8 eV, the mean ε₂ of the transitions between bands has a local peak of 7.2 at 4.0 eV. It is already over 1 at 0.3 eV, the lowest energy that is looked at, so no onset is given. A clear window, in which it stays under 1 just above the plasmon, is looked for only where the plasmon lies under 5 eV.", "At 633 nm, by axis, ε is −12 + 12i across c and −17 + 8.3i along c. Depending on the polarisation, it reflects 70% across c and 82% along c, a contrast of 12 points.", "Between 0.5 and 5 eV, a small sphere of it in water absorbs with its most prominent peak at 3.28 eV, where its cross-section for each volume is 61 μm² per μm³ and ε is −1.6 + 4.2i for the polarisation that absorbs most. By 5 eV that cross-section has risen further, to 92. The sphere's plasmon needs ε₁ near −3.5 and a small ε₂.", "From 3.54 eV to 4.00 eV, ε₁ is negative for one polarisation and positive for another, and that is the widest of several such stretches. But to count as hyperbolic it has to be larger in size than ε₂ in both, and no such range is 0.05 eV wide. Within that stretch it comes nearest at 3.64 eV, where ε is −0.92 + 6.0i across c and 0.31 + 6.0i along c."]}, "run_times": {"this_property": ["r²SCAN single point with independent-particle optics (9 atoms, 384 k-points, 192-point k-mesh for the optics, 133 bands, k·p interpolation between the k-points): 89 s on 4 vCPUs (AMD EPYC)."]}}